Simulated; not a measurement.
{"material": "amorphous Ge₄₂Se₅₈", "family": "infrared chalcogenide glasses", "design": {"base": "Ge", "second": "Se", "second_percent": 58, "third": null, "third_percent": 0, "fourth": null, "fourth_percent": 0}, "nominal_atomic_percent": {"Ge": 42.0, "Se": 58.0}, "method": "One cell of this glass, which learned potentials quenched from the melt and DFT then relaxed. One cell's values scatter about the glass's. The melts were cooled under a load, which was chosen to bring six trial glasses near their measured densities. So fast a quench leaves more disorder than a real glass has, and the composition may really crystallise or unmix. VASP then calculated the cells in r²SCAN+rVV10 at one k-point, without spin. A cell counts as relaxed if no force is over 0.15 eV/Å. A learned potential proposes how the ions follow a strain or a field, and directions in which it slides are pinned. That can leave one cell's modulus a fifth too high. The moduli are Voigt's averages, an upper bound. Neighbours are counted within 0.4 Å of the sum of their covalent radii but not across four-membered rings, and their means are over the atoms. The mean bond length averages each kind of bond's median. The formation energy is from the elements' crystals and molecules, whose runs had their own cutoff and k-meshes, with no correction. The electrons' responses are plain r²SCAN's. The spectrum is of independent electrons on a finer mesh, with the empty bands raised by HSE06's shift. Tauc's line is fitted where α is 100,000 to 400,000 per cm. The index is at 1550 nm, from that spectrum alone. The index leaves out the defects' absorption, below the Tauc gap or under 0.25 eV in r²SCAN. A nearly gapless cell's index can be a fifth from the others'.", "check_against_measurements": {"summary": "Against measurements on chalcogenide films and glasses, this method's mean error, and its root-mean-square error in a change, were: density 3% low and 4% (32 cases, and 1 with no value); Young's modulus 14% low and 20% (32 cases); index 7% high and 11% (18 cases); dielectric constant κ 4% high and 24% (8 cases, and 2 with no value); Tauc gap 22% low and 29% (27 cases). Over amorphous materials of all sorts, they were 1% high and 2% for 50 bond lengths, and 1% high and 13% for 53 coordination numbers. Between like materials the Tauc gap did no better than predicting no change. There were too few cases to judge dielectric constant κ. No formation energy or thermal conductivity was compared.", "properties": {"density": {"bar": "met", "least_change_taken_as_resolved": "10%"}, "Young's modulus": {"bar": "missed, with an error in a change of 20%, against a bar of 13% and 44% for predicting no change", "least_change_taken_as_resolved": "22%"}, "refractive index": {"bar": "missed, with an error in a change of 11%, against a bar of 3.5% and 22% for predicting no change", "least_change_taken_as_resolved": "13%"}, "mean bond length": {"bar": "missed, with an error in a change of 2.7% among films, against a bar of 2% and 22% for predicting no change", "least_change_taken_as_resolved": "4%"}, "mean coordination number": {"bar": "missed, with an error in a change of 13% (15% among films), against a bar of 10% and 69% for predicting no change", "least_change_taken_as_resolved": "17%"}}, "failed": {"Tauc gap, between like materials": "an error in a change of 29%, against a bar of 9% and 24% for predicting no change"}}, "atoms_in_the_cell": {"Ge": 42, "Se": 58}, "density_g_per_cm3": 4.55, "youngs_modulus_gpa": 20.137, "mean_coordination": 2.82, "mean_bond_length_angstrom": 2.446, "formation_energy_ev_per_atom": -0.173, "static_dielectric_constant": 13.755, "refractive_index": 2.892, "tauc_gap_ev": 1.282, "bulk_modulus_gpa": 13.632, "shear_modulus_gpa": 8.03, "electronic_dielectric_constant": 7.802, "hse06_gap_between_levels_at_gamma_ev": 1.329, "failures": [], "structure_from_the_learned_potential": {"cubic_cell_side_angstrom": 13.963, "positions_angstrom": {"Ge": [[11.677, 13.269, 5.639], [10.79, 9.194, 13.392], [1.45, 6.093, 2.693], [3.317, 0.057, 0.749], [9.473, 6.331, 0.074], [13.886, 1.611, 0.208], [10.921, 9.462, 5.109], [12.339, 1.97, 7.97], [3.391, 5.053, 5.557], [0.249, 9.772, 7.851], [1.472, 8.838, 11.332], [13.881, 7.976, 5.961], [6.224, 6.413, 8.704], [3.005, 12.665, 4.14], [10.614, 1.816, 3.245], [5.544, 10.165, 4.293], [6.552, 4.567, 13.65], [12.029, 5.041, 2.35], [11.739, 5.13, 9.329], [0.267, 12.305, 8.011], [5.605, 2.948, 7.637], [8.236, 8.17, 6.748], [13.23, 2.555, 11.119], [6.084, 13.554, 8.047], [0.656, 3.678, 7.746], [7.577, 12.617, 10.913], [8.026, 1.275, 1.28], [4.692, 7.402, 12.084], [3.926, 5.328, 9.146], [8.464, 11.385, 6.969], [0.331, 0.071, 11.263], [3.081, 9.868, 1.738], [6.765, 1.878, 11.018], [12.665, 10.98, 10.86], [8.66, 5.439, 2.381], [3.565, 11.521, 9.594], [9.094, 9.082, 2.747], [6.22, 12.057, 1.517], [2.161, 2.723, 2.773], [8.882, 12.605, 3.719], [12.93, 8.877, 2.302], [6.177, 9.743, 9.343]], "Se": [[5.684, 9.763, 1.707], [2.18, 1.479, 13.206], [6.731, 7.485, 10.833], [5.596, 12.675, 3.761], [5.233, 3.011, 12.462], [12.68, 13.841, 13.235], [12.453, 13.062, 9.602], [0.224, 4.571, 10.071], [8.629, 9.692, 8.806], [3.395, 6.754, 3.932], [11.502, 7.643, 6.572], [13.153, 3.657, 13.265], [8.524, 12.342, 1.194], [11.04, 11.319, 6.905], [8.534, 0.7, 11.978], [2.02, 12.304, 1.793], [2.305, 2.984, 5.149], [12.101, 10.531, 0.878], [5.645, 8.252, 7.29], [13.4, 9.959, 4.363], [8.277, 1.11, 3.829], [5.37, 6.554, 0.221], [0.041, 13.53, 5.969], [12.266, 4.337, 6.986], [11.12, 7.459, 2.748], [2.261, 4.463, 1.2], [10.56, 1.207, 6.483], [2.202, 13.407, 8.712], [6.902, 3.865, 1.943], [5.554, 1.04, 6.302], [12.607, 9.086, 9.499], [4.14, 1.45, 2.471], [8.545, 8.605, 0.069], [11.014, 2.749, 10.039], [0.736, 7.782, 1.168], [11.344, 12.92, 3.338], [5.708, 4.738, 6.038], [8.401, 13.385, 8.57], [3.668, 2.97, 8.99], [10.161, 4.408, 3.923], [8.439, 6.005, 7.944], [2.31, 6.064, 7.458], [5.153, 13.049, 13.601], [7.631, 7.248, 3.522], [11.523, 6.963, 12.924], [3.013, 10.145, 4.362], [2.396, 9.4, 8.959], [5.131, 11.534, 7.389], [3.008, 5.952, 11.221], [10.246, 2.063, 0.835], [7.491, 3.118, 9.106], [10.474, 10.938, 11.821], [13.707, 5.419, 4.136], [0.703, 11.121, 12.074], [5.31, 0.023, 10.319], [8.553, 4.849, 12.439], [0.092, 1.555, 2.587], [3.685, 9.479, 12.467]]}}, "structure_relaxed_by_dft": {"cubic_cell_side_angstrom": 14.069, "positions_angstrom": {"Ge": [[11.556, 13.153, 5.645], [10.899, 9.302, 13.399], [1.521, 6.134, 2.491], [3.169, 13.912, 0.895], [9.572, 6.458, 0.04], [13.972, 1.583, 0.067], [10.329, 9.215, 5.52], [12.324, 1.75, 7.938], [3.199, 5.152, 5.549], [0.387, 9.833, 7.749], [1.696, 8.889, 11.292], [0.096, 8.115, 5.724], [6.588, 6.127, 8.721], [2.999, 13.056, 4.391], [10.744, 1.802, 3.318], [5.679, 10.499, 4.666], [6.637, 4.711, 13.765], [12.169, 5.156, 2.141], [11.905, 5.082, 8.999], [0.269, 12.362, 7.91], [5.479, 3.079, 7.784], [8.594, 8.293, 7.233], [13.324, 2.541, 11.016], [6.171, 13.742, 8.348], [0.774, 3.538, 7.747], [7.46, 12.927, 11.384], [8.024, 1.34, 1.271], [4.739, 7.417, 12.15], [3.862, 5.78, 9.103], [8.445, 11.552, 7.313], [0.368, 0.058, 11.227], [2.495, 9.901, 2.884], [6.75, 2.086, 11.114], [12.911, 10.985, 10.826], [8.833, 5.558, 2.354], [3.53, 11.733, 9.632], [9.422, 9.222, 2.856], [6.05, 11.971, 1.68], [2.126, 2.737, 2.679], [8.733, 12.775, 3.754], [13.193, 8.911, 2.087], [6.119, 9.535, 9.479]], "Se": [[5.429, 9.774, 2.181], [2.185, 1.245, 13.324], [6.802, 7.497, 10.924], [5.571, 12.946, 3.832], [5.251, 3.218, 12.573], [12.755, 13.941, 13.138], [12.613, 13.068, 9.579], [0.243, 4.565, 10.012], [8.652, 9.851, 9.165], [3.335, 6.892, 3.903], [11.847, 7.575, 6.402], [13.357, 3.644, 13.19], [8.337, 12.414, 1.25], [11.006, 11.207, 7.006], [8.523, 0.972, 12.16], [1.782, 12.413, 2.153], [2.26, 3.008, 5.059], [12.337, 10.585, 0.698], [6.095, 8.203, 7.268], [14.066, 10.072, 3.951], [8.331, 1.215, 3.835], [5.498, 6.714, 0.228], [13.895, 13.508, 5.852], [12.502, 4.002, 6.767], [11.401, 7.588, 2.818], [2.491, 4.462, 1.128], [10.397, 0.918, 6.591], [2.223, 13.508, 8.451], [7.042, 4.001, 1.954], [5.644, 1.084, 6.55], [12.847, 9.105, 9.42], [4.076, 1.39, 2.461], [8.688, 8.741, 0.086], [11.069, 2.782, 9.965], [0.793, 7.71, 0.862], [11.21, 12.793, 3.354], [5.533, 4.802, 6.09], [8.461, 13.481, 8.993], [3.65, 3.263, 9.195], [10.388, 4.452, 3.806], [9.029, 6.137, 8.046], [1.805, 5.92, 7.342], [4.954, 12.884, 13.831], [7.902, 7.356, 3.561], [11.605, 7.067, 12.957], [3.16, 10.59, 5.19], [2.575, 9.514, 8.852], [5.274, 11.721, 7.631], [3.012, 5.986, 11.407], [10.351, 1.878, 0.889], [7.511, 3.174, 9.12], [10.71, 11.032, 11.798], [13.885, 5.44, 3.926], [0.867, 11.22, 11.999], [5.262, 0.211, 10.549], [8.647, 4.932, 12.547], [14.044, 1.7, 2.458], [3.828, 9.548, 12.459]]}}, "run_times": ["melt and quench on a learned NEP in LAMMPS, and an anneal on PET-MAD-S 1.6, 6 runs (100 atoms): 879 to 1,271 s each on 4 vCPUs (AMD EPYC).", "r²SCAN+rVV10 relaxation in VASP, 6 runs (100 atoms): 599 to 1,491 s each on 16 vCPUs (AMD EPYC, Intel Xeon).", "r²SCAN response to a field in VASP, 4 runs (100 atoms): 952 to 1,137 s each on 16 vCPUs (Intel Xeon).", "r²SCAN+rVV10 force constants in VASP, 4 runs (100 atoms): 426 to 960 s each on 16 vCPUs (AMD EPYC, Intel Xeon).", "r²SCAN+rVV10 elastic constants in VASP, 6 runs (100 atoms): 595 to 1,159 s each on 16 vCPUs (AMD EPYC, Intel Xeon).", "HSE06 levels in VASP, 4 runs (100 atoms): 144 to 221 s each on 16 vCPUs (AMD EPYC, Intel Xeon).", "r²SCAN optical spectrum in VASP, 4 runs (100 atoms): 330 to 411 s each on 16 vCPUs (Intel Xeon)."]}